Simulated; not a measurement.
{"formula": "CoMn(PO4)2", "space_group": "P2_1/m", "property": "surface energy and band edges", "of": {"face": "(0 1 0)", "termination": "2 O, with CoMnP2O4 at 1.20 Å beneath it as cut"}, "method": {"name": "r²SCAN+U (U = 2.3 eV on Co and 1.7 eV on Mn) on a slab", "program": "dft", "known_error": "Magnets with a gap are untested, and on ten faces of other crystals ionisation energies were on average 0.8 eV too low in r²SCAN and 0.4 eV off in HSE06, and up to 1.7 and 1.1 too low. No slab in those tests had a U."}, "notes": ["The slab was started in the crystal's magnetic order, and no other was tried at the face.", "The moments are sizes, for each element's outermost atoms, however deep those lie. Each is within a sphere whose radius is about 0.4 of its atom's shortest bond, so a change in that bond at the face changes the value by that alone.", "The cut breaks 4.3 Co–O (1.96 Å) and 4.3 Mn–O (2.00 Å) bonds per nm², for the two new faces together.", "The slab is bare and stoichiometric. A learned potential (PET-OMat) chose its cut and starting positions, from which r²SCAN+U relaxed it, with its middle held. A reconstruction may have been missed.", "The remaining notes are on the crystal's structure and ground state.", "In our tests on oxides, the gap in r²SCAN with a U missed measured ones by 0.5 eV on average, and was about as often too wide as too narrow.", "r²SCAN+U can choose the wrong magnetic order, or give one to a crystal that really has none."], "caution": "Some of these results are doubtful; see the notes after them.", "structure": {"cell": {"a": 4.738, "b": 5.809, "c": 9.732, "beta": 91.42}, "sites": [["Co", "2e", 0.0687, 0.25, 0.2803], ["Mn", "2e", 0.4264, 0.25, 0.7823], ["P", "2e", 0.6034, 0.25, 0.0934], ["P", "2e", 0.8944, 0.25, 0.5942], ["O", "2e", 0.2147, 0.25, 0.6192], ["O", "2e", 0.2889, 0.25, 0.1142], ["O", "2e", 0.6628, 0.25, 0.9395], ["O", "2e", 0.8309, 0.25, 0.4414], ["O", "4f", 0.247, 0.5421, 0.3319], ["O", "4f", 0.2411, 0.5456, 0.8334]], "relaxed_in": "r²SCAN+U (U = 2.3 eV on Co and 1.7 eV on Mn)", "starting_structure": "a calculated one from the Materials Project", "slab": {"atoms": 144, "thickness_A": 17.4, "surface_cell": {"a": 4.74, "b": 19.46, "gamma": 88.6}}}, "values": {"surface_energy_J_per_m2": 0.39, "ionisation_energy_eV": 8.17, "electron_affinity_eV": 7.18, "gap_at_face_eV": 0.99, "tensile_surface_stress_averaged_over_directions_N_per_m": -0.2, "outer_atoms_move_out_from_slab_middle_A": {"O": {"least": -0.18, "greatest": 0.06}}, "moment_within_spheres_of_topmost_atoms_μB": {"Co": 2.94, "Mn": 3.26}, "their_moment_within_spheres_in_the_crystal_μB": {"Co": 3.02, "Mn": 3.27}}, "ground_state": {"method": "r²SCAN+U", "program": "dft", "energy_above_hull_meV_per_atom": 33, "magnetic_order": "antiferromagnetic", "kind_of_order_is_decided_in_this_method": false}, "notes_on_the_results": {"notes": ["Those differ slightly, which adds to the error of any difference between the runs, and can by itself fail a check.", "A calculation of the band edges in HSE06 failed, since the slab's spins changed in one of its runs.", "In the slab's middle, the orbitals that have a U started from the crystal's own filling. Near its faces they went on from a thinner slab's, which had started from that too. The free atoms were slightly shaken. Some or all of the outer Co ions ended in another filling than the crystal's. The outer ions' other fillings weren't searched, and one may lie lower."]}, "run_times": {"this_property": ["The learned potential PET-OMat, first guess at the structure, which DFT may not use (48 atoms): 18 s on 4 vCPUs (AMD EPYC).", "The learned potential PET-OMat, screening and relaxations of candidate slabs, 6 runs: from 9 s (at most 96 atoms) to 20 min (at most 200 atoms, 11 faces) on 16 vCPUs, summing to 40 min.", "r²SCAN+U relaxation in a fixed cell, with its SCF unconverged (96 atoms, 4 k-points, spin-polarised, cell with vacuum): 17 min on 16 vCPUs (AMD EPYC).", "r²SCAN+U relaxation in a fixed cell (96 atoms, 4 k-points, spin-polarised, cell with vacuum, 6 steps): 54 min on 32 vCPUs (AMD EPYC).", "r²SCAN+U single point, 12 runs (spin-polarised): from 20 s (48 atoms, 24 k-points) to 13 min (240 atoms, 10 k-points, cell with vacuum) on 16 vCPUs (AMD EPYC), summing to 36 min.", "r²SCAN+U relaxation in a fixed cell, 7 runs (spin-polarised): from 66 s (48 atoms, 24 k-points, 6 steps) to 11 min (144 atoms, 3 k-points, cell with vacuum, 11 steps) on 16 vCPUs (AMD EPYC), summing to 29 min.", "r²SCAN+U relaxation in a fixed cell (240 atoms, 8 k-points, spin-polarised, cell with vacuum, 7 steps): 24 min on 32 vCPUs (AMD EPYC).", "r²SCAN+U single point with band energies, 3 runs (spin-polarised): from 18 s (48 atoms, 18 k-points, bands at 1 k-point) to 24 min (240 atoms, 10 k-points, bands at 14 k-points, cell with vacuum) on 16 vCPUs (AMD EPYC), summing to 31 min.", "HSE06 single point with band energies (48 atoms, 18 k-points, bands at 3 k-points, spin-polarised): 93 s on 32 vCPUs (AMD EPYC).", "HSE06 single point, 2 runs (3 k-points, spin-polarised, cell with vacuum): 3.0 h (96 atoms) and 9.8 h (144 atoms) on 32 vCPUs (Intel Xeon).", "Together these used 494 vCPU-hours.", "These runs were for 3 cuts of its faces together."]}}